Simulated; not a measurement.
{"formula": "Zn2TeSe", "space_group": "P3m1", "property": "point defect", "of": {"defect": "interstitial Te"}, "method": {"name": "HSE06 supercell at one k-point, with the atoms held where r²SCAN+rVV10 left them after a search in PBEsol, and corrected for its size", "program": "VASP 6.6.1, with our DFT code for the band gap and the permittivities, and pydefect 0.10.1 for the correction"}, "notes": ["Charges from +2 to −2 were calculated, in a supercell of 48 atoms whose images lie 10.7 Å apart. There, at one mean-value k-point, away from Γ, VASP relaxed 23 defect structures with PBEsol, and then, with r²SCAN+rVV10, the best at each charge that the defect held. A relaxation stops, often at its first step in the second functional, once it is predicted to gain under 4 meV more in the first or 8 meV in the second, and that gain is counted. One that runs out of steps may have up to 50 meV left. The size correction (after Kumagai and Oba) uses a static permittivity of 9.7 to 10.1 by axis.", "Only its likeliest places were calculated, so a lower one may have been missed. Only the nearest neighbours are listed, so longer bonds may be left out.", "The remaining notes are on the crystal's structure and ground state.", "Without spin–orbit coupling, a narrow gap in r²SCAN+rVV10 of a compound of Sb, Te, Hg or Tl can be too wide as well as too narrow.", "With spin–orbit coupling a gap in r²SCAN+rVV10 is usually too narrow, so it needn't be nearer the real one than the gap without."], "caution": "The crystal's structure or ground state is in some doubt; see the notes after the results.", "structure": {"cell": {"a": 4.139, "c": 6.809}, "sites": [["Zn", "1a", 0, 0, 0], ["Zn", "1b", "1/3", "2/3", 0.4679], ["Te", "1a", 0, 0, 0.613], ["Se", "1b", "1/3", "2/3", 0.1092]], "relaxed_in": "r²SCAN+rVV10", "starting_structure": "a calculated one from the Alexandria database"}, "values": {"host_band_gap_eV": 1.5, "stable_charges": [2, 0], "further_charges_may_be_stable": true, "transition_levels": [{"charges": "+2/0", "above_valence_band_eV": 0.11, "below_conduction_band_eV": 1.39}]}, "ground_state": {"method": "r²SCAN+rVV10", "program": "our DFT code", "energy_above_hull_meV_per_atom": 36, "magnetic_order": "none"}, "notes_on_the_results": {"notes": ["VASP then ran HSE06 on five of the defect's structures and on the perfect cell, with the atoms held. Those are the states that were stable in r²SCAN or might become so, and the hybrid hasn't tested any other charge. The valence-band top is the perfect cell's highest level, moved by r²SCAN's step from its k-point to the true top, and the gap of 1.5 eV is HSE06's by our DFT code. These values leave out spin–orbit coupling, which narrows the ground state's gap by 0.26 eV.", "As the Fermi level rises through the gap, the defect's charge goes from +2 to 0. (+2/0) lies 0.11 eV above the valence-band top and 1.39 eV below the conduction-band bottom. It takes more than one electron at once, but there the charge +1 lies 0.07 eV higher, so near that a negative U isn't shown. No negative state was found to be stable in the gap (though the crossing (0/−1) lies only 0.28 eV inside the conduction band).", "Counting from the valence-band top, the study from r²SCAN+rVV10's energies, in the same gap, has (+2/0) at 0.07 eV.", "At a charge of 0, it has 1 Se at 2.51 Å and 2 Zn at 2.56 Å, and one Se atom has moved 1.4 Å away from it. At a charge of +2, it has 1 Zn at 2.55 Å, 1 Se at 2.58 Å and 1 Te at 2.76 Å, and one Zn atom has moved 1.6 Å away from it.", "At a charge of −2 at least one starting structure didn't settle, or rearranged the whole cell, and is left out. That near the valence-band top, and at so high a charge, (+2/0) may not lie in the gap at all, given the error of the correction for the cell's size. Not every starting structure settled in the search for a distortion that traps a hole at a charge of −2, so a lower state at a charge of −1 may have been missed.", "The remaining notes are on the crystal's structure and ground state.", "Another structure of this formula, one from Alexandria in space group I-42d, lies 22 meV per atom below the crystal."], "on_the_method": {"known_error": "This sort of defect wasn't checked systematically, but donors' levels deeper than 0.1 eV were 0.3 eV from measured ones on average, and anion vacancies' 0.5 eV."}}, "run_times": {"this_property": ["Our DFT code, r²SCAN single point, 2 runs (4 atoms): 5 s (144 k-points) and 7 s (450 k-points) on 4 vCPUs (AMD EPYC).", "Our DFT code, r²SCAN single point with band energies, 2 runs (4 atoms, 144 k-points): 5 s (bands at 4 k-points) and 9 s (bands at 82 k-points) on 4 vCPUs (AMD EPYC).", "Our DFT code, HSE06 single point (4 atoms, 196 k-points): 19 s on 16 vCPUs (AMD EPYC).", "Our DFT code, r²SCAN single point with band energies (4 atoms, 240 k-points, bands at 4 k-points): 5 s on 4 vCPUs (AMD EPYC).", "Our DFT code, r²SCAN DFPT Γ-point phonons, permittivity and Born charges with their ground state (4 atoms, 288 k-points, 972-point k-mesh for the density and further k-points of its own for the field's response): 25 s on 16 vCPUs (AMD EPYC).", "pydefect, finite-size charge corrections, 33 runs: 2 to 5 s each on 4 vCPUs, summing to 77 s.", "Its runs, timed or not, include those on the perfect crystal, and the semilocal search for the defect's structures."]}}